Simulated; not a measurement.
{"formula": "Ca2YAg9", "space_group": "R-3m", "property": "optical response and colour of a metal", "method": {"name": "r²SCAN", "program": "dft", "known_error": "In our tests on 21 metals, its reflectance near 633 nm missed the measured one by 4 percentage points in the median, but by 19 to 28 in copper, TiN and AuAl₂, and in an earlier test by 38 in VN."}, "notes": ["The spectrum is that of independent particles, without local fields or spin–orbit coupling. The free electrons' damping isn't calculated, but taken as 0.1 eV. The transitions between bands are smeared by 0.1 eV, and their lifetimes, which would smooth peaks and dips, are left out.", "A reflectance is a flat surface's at normal incidence, and the colour is that of its mirror reflection in daylight. They and ε are means over polarisations. The film is free-standing and has that mean ε, and the sunlight is AM1.5G. The sphere is far smaller than the wavelength, and a value for a range is a mean over photon energy.", "r²SCAN puts the filled d bands of Ag too high, so any transitions from them begin too low, in a true metal by some tenths of an eV.", "The lowest plasmon is taken as the first energy at which ε₁ rises through zero with an ε₂ under 2, or under 5 if that zero is sharp. The strongest peak of energy loss can lie far higher. Over 8 eV ε₁ often grazes zero, so the plasmon can be many eV wide, and another zero could have counted. Its energy hasn't been tested against measurement."], "structure": {"cell": {"a": 5.587, "c": 27.966}, "sites": [["Ca", "6c", 0, 0, 0.1407], ["Y", "3a", 0, 0, 0], ["Ag", "3b", 0, 0, 0.5], ["Ag", "6c", 0, 0, 0.3329], ["Ag", "18h", 0.1658, 0.8342, 0.2501]], "relaxed_in": "r²SCAN", "starting_structure": "a calculated one from the Alexandria database"}, "values": {"unscreened_plasma_energy_of_free_electrons_eV": 4.62, "least_unscreened_plasma_energy_over_polarisations_eV": 4.24, "polarisation_of_plasmon_and_onset": "along c", "lowest_plasmon_eV": 8.32, "interband_onset_eV": null, "reflectance_percent": {"450 nm": 60, "550 nm": 78, "633 nm": 82, "650 nm": 82}, "permittivity_at_633_nm": {"ε1": -14, "ε2": 6.3}, "interband_ε2": {"0.5 eV": 115, "0.75 eV": 58, "1 eV": 28, "1.25 eV": 16, "1.5 eV": 11, "2 eV": 5.6, "3 eV": 2.8, "5 eV": 4.4}, "plasmonic_quality_−ε1/ε2_at_633_nm": 2.2, "colour_CIELAB": {"L*": 90, "a*": -2, "b*": 14, "C*": 14}, "sunlight_absorbed_by_an_opaque_piece_percent": 22, "daylight_through_a_10_nm_film_percent": 52, "width_of_hyperbolic_range_eV": 0.0, "absorption_of_a_small_sphere_in_water_um2_per_um3": {"400 to 700 nm": 48, "700 to 1350 nm": 2.8}, "mean_interband_ε2_from_800_to_2500_nm": 40}, "ground_state": {"method": "r²SCAN", "program": "dft", "energy_above_hull_meV_per_atom": 57, "magnetic_order": "none"}, "notes_on_the_results": {"notes": ["The free electrons' plasma energy is 4.62 eV (4.2 across c and 5.3 along c). The plasmon is given for light polarised along c, where the crystal conducts best. That polarisation's ε₁ first rises through zero at 3.21 eV, but with an ε₂ of 2.9 that is too damped to count as a plasmon. With such a loss a zero counts only if its width is under a fifth of its energy, and this one's width is 0.76 eV. The lowest zero that is sharp, or has little loss, is the plasmon at 8.32 eV.", "Up to 8 eV, the mean ε₂ of the transitions between bands has a local peak of 5.6 at 4.6 eV. For light polarised along c, the ε₂ of the transitions between bands is already over 1 at 0.3 eV, the lowest energy that is looked at, so no onset is given. A clear window, in which it stays under 1 just above the plasmon, is looked for only where the plasmon lies under 5 eV.", "At 633 nm, depending on the polarisation, it reflects 80% across c and 85% along c, a contrast of 5 points.", "Between 0.5 and 5 eV, a small sphere of it in water absorbs with its most prominent peak at 2.89 eV, where its cross-section for each volume is 95 μm² per μm³ and ε is −3.4 + 3.2i for the polarisation that absorbs most. The sphere's plasmon needs ε₁ near −3.5 and a small ε₂.", "From 4.15 eV to 4.53 eV, ε₁ is negative for one polarisation and positive for another, and that is the widest of several such stretches. But to count as hyperbolic it has to be larger in size than ε₂ in both, and no such range is 0.05 eV wide. Within that stretch it comes nearest at 4.44 eV, where ε is 0.42 + 5.5i across c and −0.40 + 5.5i along c."]}, "run_times": {"this_property": ["r²SCAN single point with independent-particle optics (12 atoms, 256 k-points, 189 bands, k·p interpolation between the k-points): 3.6 min on 4 vCPUs (Intel Xeon)."]}}